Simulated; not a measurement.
{"formula": "BaSr2Pd2", "space_group": "P4/mbm", "property": "electric field gradients and quadrupole couplings", "method": {"name": "r²SCAN", "program": "our DFT code", "known_error": "In our tests on 74 crystals, 83 quadrupole couplings of various elements lay typically 10% from the measured ones, and within 25% four times in five, though small ones can be far off."}, "notes": ["The gradients are for atoms at rest. Vzz is the tensor's principal value of largest size. A coupling is the size of eQVzz/h, for the isotope's tabulated quadrupole moment Q (Stone, IAEA, INDC(NDS)-0833, 2021).", "The gradient at Pd is what is left of large parts that cancel. In our repeats of gradients over 0.3 × 10²¹ V/m² that passed our other checks, our DFT code's and VASP's sizes differed by over a quarter at 3 of 36 sites of Pd and 12 of 55 of Pt."], "caution": "Some of these results are doubtful; see the notes after them.", "structure": {"cell": {"a": 8.268, "c": 4.585}, "sites": [["Ba", "2a", 0, 0, 0], ["Sr", "4h", 0.1589, 0.6589, 0.5], ["Pd", "4g", 0.3804, 0.8804, 0]], "relaxed_in": "r²SCAN", "starting_structure": "a calculated one from the Alexandria database"}, "values": {"sites": {"Ba": {"Vzz_1e21_V_per_m2": 8.76, "asymmetry": 0.0, "Vzz_axis": "along c", "isotope": "137Ba", "quadrupole_coupling_size_MHz": 50.0, "highest_NQR_line_MHz": 25.0}, "Sr": {"Vzz_1e21_V_per_m2": 6.56, "asymmetry": 0.03, "isotope": "87Sr", "quadrupole_coupling_size_MHz": 48.3, "highest_NQR_line_MHz": 8.06}, "Pd": {"Vzz_1e21_V_per_m2": -7.55, "asymmetry": 0.9, "isotope": "105Pd", "quadrupole_coupling_size_MHz": 120, "highest_NQR_line_MHz": 32.4}}}, "ground_state": {"method": "r²SCAN", "program": "our DFT code", "energy_above_hull_meV_per_atom": 61, "magnetic_order": "none"}, "notes_on_the_results": {"notes": ["At Sr and Pd, a coarser mesh of k-points may change the gradient by up to a quarter, or by 0.04 × 10²¹ V/m² where it is small.", "Where the asymmetry is near 1, Vzz's sign and axis say little."]}, "run_times": {"this_property": ["Our DFT code, r²SCAN single point with electric field gradients, 2 runs (10 atoms): 20 s (576 k-points) and 23 s (1,200 k-points) on 16 vCPUs (Intel Xeon)."]}}